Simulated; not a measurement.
{"formula": "BaPt2", "space_group": "P6/mmm", "property": "Bader charges", "method": {"name": "r²SCAN, with Bader's analysis of the density", "program": "our DFT code", "known_error": "In our tests on over 100 crystals, our DFT code's and VASP's mean charges of an element differed by 0.01 e in the median, and by about 0.3 e at most, in perchlorates, where our DFT code's match a calculation with all the electrons."}, "notes": ["A Bader charge is not an oxidation state: in a salt it's usually smaller, and in an alloy it also counts how the atoms share the space.", "Our own script averages the atoms' charges, and gives any maximum of the density on a bond between two like atoms of a non-metal or metalloid to those atoms.", "Electrons between the atoms, as in an electride, count as an atom's unless the density has a maximum there.", "The values leave out spin–orbit coupling."], "values": {"mean_charges_e": {"Ba": 1.38, "Pt": -0.69}, "mean_basin_volumes_Å3": {"Ba": 25.2, "Pt": 26.2}}, "structure": {"cell": {"a": 4.419, "c": 4.59}, "sites": [["Ba", "1a", 0, 0, 0], ["Pt", "2d", "1/3", "2/3", 0.5]], "relaxed_in": "r²SCAN", "starting_structure": "a calculated one from the Alexandria database"}, "ground_state": {"method": "r²SCAN", "program": "our DFT code", "energy_above_hull_meV_per_atom": 17, "magnetic_order": "none"}, "notes_on_the_results": {"notes": ["The remaining notes are on the crystal's structure and ground state.", "The crystal lies 17 meV per atom above another structure of this formula, one from the Materials Project in space group Fd-3m.", "Spin–orbit coupling takes the ground state's density of states at the Fermi level from 0.11 to 0.18 per eV per atom."]}, "run_times": {"this_property": ["Our DFT code, r²SCAN single point with Bader charges (3 atoms, 15×15×15 k-mesh): 21 s on 4 vCPUs (Intel Xeon)."]}}